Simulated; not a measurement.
{"material": "amorphous SiO₂/largely crystalline HfO₂ with an oxide layer of 75% Te and 25% La", "family": "dipole layers between amorphous silica and largely crystalline hafnia", "design": {"dopant": "Te", "codopant": "La", "share": 25}, "added_cations_1e14_per_cm2": {"La": 1.81, "Te": 5.44}, "method": "Learned potentials made this structure. NEP89 quenched the two films, and PET-MAD relaxed them, and then, with every mass set to 25 u, melted the middle of the stack at 5000 K, held it at 3200 K for 4.5 ps, cooled it to 1400 K in 9 ps and then to 100 K, and relaxed it. r²SCAN at 500 eV (PAW, Γ point, dipole correction) then relaxed it for up to 12 steps, towards 0.12 eV/Å. Atoms tagged 0 stayed where the potentials put them, and those tagged 2 moved as one body. The undoped stacks' and crystalline oxides' values were calculated beforehand in the DFT code, with the same PAW files. A threshold shift is the vacuum step of a blank, which is the same stack with a layer of HfO₂, less this stack's.", "check_against_measurements": "This method missed its check: for six elements, differences between mean shifts were 0.32 V off, where 0.25 was allowed and predicting no change gives 0.44. That supports a large change's direction, and not its size. The other quantities are unchecked. No measured shift was compared for Te.", "limits": "There is no silicon channel, gate metal or fixed charge, and the layer was put at the interface by hand. The potentials have no explicit long-range electrostatics. PET-MAD's energies favour large dipoles more than r²SCAN's do, so it probably exaggerates differences between layers. The slab's free faces can set its gap. The melt's height is fixed by an assumed volume for each oxide, which the added thickness mostly repeats.", "note": "This is one small glass. Its step scatters from glass to glass by 0.6 to 1.2 V, depending on the layer, so only the mean of many is a prediction. A state's shares are as the DFT code divides it among the atoms, and another division would give other shares.", "zero_of_the_shifts": "The blank only adds HfO₂ to HfO₂, which should shift nothing, yet its vacuum step lies 0.26 ± 0.05 V from that of the stack with no layer, for an unknown cause. So the zero of these shifts is unsure by about that much, and those from the blank were mostly more negative than the measured ones.", "threshold_shift_of_all_cells_V": {"mean": -0.716, "standard_error": 0.081, "cells": 128, "mean_from_the_stack_with_no_layer": -0.451}, "r2SCAN": {"vacuum_step_hafnia_less_silica_eV": -1.25, "slab_gap_eV": 3.858, "highest_filled_state_shares": {"O": 0.68, "Si": 0.02, "Hf": 0.01, "Te": 0.28, "La": 0.01}, "lowest_empty_state_shares": {"O": 0.42, "Si": 0.0, "Hf": 0.31, "Te": 0.24, "La": 0.02}, "threshold_shift_V": -0.294, "largest_force_left_eV_per_angstrom": 0.094, "dopants": {"La": {"effective_coordination_number": 4.61, "oxygen_bond_angstrom": 2.396, "share_of_its_oxygens_on_Si": 0.4, "share_of_its_oxygens_on_Hf": 0.3}, "Te": {"effective_coordination_number": 3.7, "oxygen_bond_angstrom": 1.96, "share_of_its_oxygens_on_Si": 0.17, "share_of_its_oxygens_on_Hf": 0.65}}, "Si_O_Si_bridges": 46, "oxygens_on_one_Si": 5, "O_O_bonds": 0}, "structure_from_the_learned_potentials": {"cell_angstrom": [10.5, 10.5, 30.0], "elements": "O Si Si Si O O O Si O O O O O O O Si O O Si Si O O Si O O Si O O Si O Si O Si O Si O O O Si O O O O O Si Si O O O Si O O O O Si O O Si O O O O O Si O Si O Si Si Si O O O O O Hf O Hf O O Hf Hf Hf Hf Hf O O O Hf O O O O Hf O Hf O O O O O O O O O O O O O Hf O Hf Hf O Hf Hf O O O O Hf Hf O O O Hf O O Hf O Hf Hf Hf O O O Hf O O O O Hf O O O Te O Te O O Te O O O O O O O O Te O La Te O La Te O", "tags": "11101010011010101100010010001110100001111110111101101010100001010011101011112111111121212122222122121222122212212221111121112221112222112212212111111111111111111111111", "positions_angstrom": [[0.275, 0.159, 12.032], [6.3, 9.732, 10.354], [1.216, 9.304, 11.752], [6.634, 8.382, 7.53], [4.375, 0.099, 12.784], [3.826, 2.789, 8.845], [8.813, 7.07, 10.811], [9.465, 2.589, 8.298], [0.504, 2.255, 7.834], [1.162, 7.694, 17.207], [0.588, 8.304, 10.615], [0.215, 10.23, 7.792], [4.923, 0.074, 10.175], [9.564, 5.928, 6.111], [7.435, 0.25, 10.878], [0.152, 10.073, 6.156], [0.57, 3.021, 11.592], [7.069, 2.851, 10.73], [8.408, 1.641, 5.861], [4.251, 2.934, 7.306], [5.741, 6.997, 7.532], [7.554, 7.321, 13.16], [5.97, 5.375, 7.453], [7.142, 5.053, 6.389], [7.004, 5.366, 11.506], [5.689, 0.572, 6.123], [8.088, 7.968, 6.987], [10.138, 7.206, 8.421], [10.411, 1.593, 11.071], [6.381, 8.236, 18.939], [6.438, 4.293, 10.444], [8.391, 1.663, 7.496], [3.645, 3.23, 10.364], [6.766, 9.087, 8.972], [2.854, 0.858, 6.169], [1.548, 0.157, 5.497], [4.211, 0.313, 5.453], [1.124, 1.05, 9.989], [10.243, 7.061, 10.031], [2.973, 5.262, 15.37], [4.895, 4.119, 10.954], [9.288, 5.352, 12.863], [1.374, 5.159, 12.807], [4.683, 4.481, 7.006], [0.083, 5.266, 13.869], [6.182, 8.212, 13.032], [6.416, 9.563, 13.936], [9.389, 2.125, 9.84], [3.076, 2.492, 6.244], [5.573, 0.479, 13.792], [2.536, 4.366, 10.609], [6.43, 4.784, 8.889], [1.436, 8.469, 13.098], [9.149, 4.119, 7.902], [8.209, 6.296, 12.104], [2.651, 0.53, 7.779], [2.632, 9.769, 11.115], [9.586, 7.378, 6.888], [9.504, 0.503, 5.463], [8.792, 3.213, 5.462], [6.974, 1.133, 5.273], [3.425, 1.931, 11.274], [6.045, 9.573, 6.618], [3.794, 0.34, 11.312], [5.433, 1.809, 7.16], [8.686, 4.574, 6.408], [9.052, 1.754, 12.247], [7.528, 1.636, 11.711], [1.092, 4.506, 11.311], [1.196, 0.878, 8.413], [5.53, 4.67, 14.957], [10.424, 8.464, 5.99], [5.029, 0.112, 20.67], [1.404, 2.971, 17.248], [1.394, 5.41, 20.825], [10.173, 9.598, 20.694], [10.168, 1.379, 22.912], [3.139, 9.435, 20.6], [9.303, 2.231, 16.407], [8.348, 0.138, 20.886], [6.735, 4.249, 20.573], [8.466, 6.787, 19.353], [10.211, 4.249, 20.614], [8.419, 1.63, 19.422], [6.668, 5.158, 24.301], [8.47, 5.32, 20.883], [4.919, 9.11, 24.665], [8.655, 10.182, 16.381], [4.919, 7.742, 23.195], [4.959, 8.056, 21.06], [3.164, 3.908, 22.715], [6.668, 6.626, 22.906], [10.171, 3.908, 22.718], [10.167, 5.157, 24.304], [3.166, 1.379, 22.91], [1.34, 1.582, 18.994], [4.915, 3.861, 24.666], [1.42, 9.107, 24.667], [10.012, 0.333, 18.946], [10.167, 6.627, 22.91], [8.467, 2.788, 21.102], [1.42, 3.86, 24.677], [1.417, 1.05, 24.727], [8.418, 1.053, 24.726], [7.152, 0.05, 18.65], [8.414, 6.305, 24.724], [6.675, 3.906, 22.718], [4.919, 1.051, 24.719], [3.117, 9.409, 15.595], [4.918, 2.492, 23.194], [6.675, 9.155, 22.712], [1.464, 6.899, 19.251], [1.417, 7.742, 23.192], [1.417, 6.304, 24.725], [8.418, 7.744, 23.193], [10.361, 9.302, 17.351], [6.88, 2.901, 19.088], [10.268, 8.28, 19.207], [10.035, 2.91, 19.044], [0.274, 9.215, 15.315], [10.168, 10.404, 24.298], [3.066, 4.257, 20.579], [1.379, 2.826, 20.937], [6.768, 5.722, 19.102], [3.17, 6.628, 22.91], [6.67, 10.407, 24.297], [10.17, 9.156, 22.711], [1.288, 0.289, 17.286], [4.853, 6.749, 19.247], [1.383, 0.133, 20.664], [1.417, 2.495, 23.201], [8.42, 2.496, 23.199], [3.167, 10.403, 24.297], [8.423, 3.862, 24.676], [0.038, 3.868, 14.73], [4.89, 5.26, 20.709], [3.167, 5.156, 24.302], [6.671, 1.378, 22.907], [4.894, 2.724, 20.981], [4.92, 6.304, 24.727], [8.421, 9.11, 24.668], [6.672, 9.396, 20.602], [3.167, 9.155, 22.71], [3.214, 8.116, 19.131], [4.945, 1.039, 15.146], [7.125, 9.268, 17.16], [8.339, 8.039, 20.972], [4.418, 4.775, 16.485], [0.328, 5.569, 10.372], [1.466, 8.079, 21.044], [1.671, 7.924, 15.082], [0.17, 6.542, 14.807], [8.48, 7.947, 17.513], [1.788, 1.214, 14.61], [6.577, 1.556, 13.042], [3.198, 2.863, 19.076], [10.163, 5.716, 19.015], [6.072, 8.574, 11.444], [3.187, 0.427, 19.085], [10.288, 3.771, 16.746], [3.059, 5.596, 18.963], [4.124, 5.325, 13.297], [2.965, 0.734, 15.991], [4.902, 7.339, 13.414], [10.032, 0.94, 14.515], [4.73, 1.616, 19.342], [4.914, 6.462, 17.176]]}, "structure_after_r2SCAN": {"cell_angstrom": [10.5, 10.5, 30.0], "elements": "O Si Si Si O O O Si O O O O O O O Si O O Si Si O O Si O O Si O O Si O Si O Si O Si O O O Si O O O O O Si Si O O O Si O O O O Si O O Si O O O O O Si O Si O Si Si Si O O O O O Hf O Hf O O Hf Hf Hf Hf Hf O O O Hf O O O O Hf O Hf O O O O O O O O O O O O O Hf O Hf Hf O Hf Hf O O O O Hf Hf O O O Hf O O Hf O Hf Hf Hf O O O Hf O O O O Hf O O O Te O Te O O Te O O O O O O O O Te O La Te O La Te O", "tags": "11101010011010101100010010001110100001111110111101101010100001010011101011112111111121212122222122121222122212212221111121112221112222112212212111111111111111111111111", "positions_angstrom": [[0.29, 0.215, 12.033], [6.313, 9.792, 10.325], [1.213, 9.36, 11.707], [6.634, 8.382, 7.53], [4.412, 0.166, 12.763], [3.826, 2.789, 8.845], [8.799, 7.151, 10.776], [9.465, 2.589, 8.298], [0.504, 2.255, 7.834], [1.128, 8.046, 17.052], [0.578, 8.39, 10.551], [0.215, 10.23, 7.792], [4.933, 0.132, 10.15], [9.564, 5.928, 6.111], [7.455, 0.317, 10.822], [0.152, 10.073, 6.156], [0.577, 3.062, 11.571], [7.128, 2.937, 10.71], [8.408, 1.641, 5.861], [4.251, 2.934, 7.306], [5.741, 6.997, 7.532], [7.541, 7.396, 13.146], [5.97, 5.375, 7.453], [7.142, 5.053, 6.389], [6.965, 5.464, 11.472], [5.689, 0.572, 6.123], [8.088, 7.968, 6.987], [10.138, 7.206, 8.421], [10.435, 1.622, 11.052], [6.279, 8.904, 18.645], [6.434, 4.346, 10.447], [8.391, 1.663, 7.496], [3.642, 3.257, 10.358], [6.766, 9.087, 8.972], [2.854, 0.858, 6.169], [1.548, 0.157, 5.497], [4.211, 0.313, 5.453], [1.138, 1.064, 9.983], [10.24, 7.119, 10.025], [3.061, 5.418, 15.339], [4.896, 4.132, 10.949], [9.27, 5.462, 12.797], [1.346, 5.195, 12.805], [4.683, 4.481, 7.006], [0.034, 5.383, 13.826], [6.188, 8.304, 13.006], [6.477, 9.658, 13.883], [9.396, 2.126, 9.834], [3.076, 2.492, 6.244], [5.63, 0.564, 13.738], [2.539, 4.405, 10.608], [6.43, 4.784, 8.889], [1.424, 8.451, 13.002], [9.149, 4.119, 7.902], [8.172, 6.392, 12.062], [2.651, 0.53, 7.779], [2.652, 9.808, 11.11], [9.586, 7.378, 6.888], [9.504, 0.503, 5.463], [8.792, 3.213, 5.462], [6.974, 1.133, 5.273], [3.406, 1.964, 11.264], [6.045, 9.573, 6.618], [3.81, 0.384, 11.297], [5.433, 1.809, 7.16], [8.686, 4.574, 6.408], [9.073, 1.81, 12.224], [7.559, 1.696, 11.658], [1.09, 4.552, 11.303], [1.196, 0.878, 8.413], [5.624, 4.934, 14.817], [10.424, 8.464, 5.99], [5.073, 0.726, 20.446], [1.275, 3.151, 16.928], [1.46, 5.951, 20.634], [10.141, 10.206, 20.451], [10.217, 1.974, 22.668], [3.192, 9.961, 20.359], [8.992, 2.728, 16.723], [8.346, 0.749, 20.552], [6.805, 4.839, 20.344], [8.578, 7.332, 19.184], [10.265, 4.8, 20.421], [8.458, 2.254, 18.987], [6.717, 5.753, 24.057], [8.54, 5.918, 20.712], [4.968, 9.705, 24.421], [8.727, 10.634, 16.121], [4.968, 8.337, 22.951], [4.996, 8.643, 20.816], [3.212, 4.502, 22.471], [6.716, 7.22, 22.662], [10.22, 4.502, 22.474], [10.216, 5.751, 24.06], [3.214, 1.973, 22.666], [1.399, 2.032, 18.783], [4.964, 4.455, 24.422], [1.469, 9.701, 24.423], [10.061, 0.882, 18.688], [10.216, 7.221, 22.667], [8.522, 3.371, 20.806], [1.469, 4.454, 24.434], [1.466, 1.644, 24.484], [8.466, 1.648, 24.482], [7.187, 0.648, 18.32], [8.463, 6.899, 24.48], [6.724, 4.5, 22.474], [4.968, 1.646, 24.476], [3.105, 9.636, 15.427], [4.967, 3.087, 22.95], [6.724, 9.75, 22.468], [1.53, 7.413, 19.073], [1.466, 8.336, 22.948], [1.465, 6.898, 24.481], [8.467, 8.338, 22.949], [10.362, 9.698, 17.14], [6.898, 3.534, 18.831], [10.31, 8.804, 19.037], [10.177, 3.489, 18.856], [0.298, 9.458, 15.13], [10.217, 10.998, 24.054], [3.124, 4.792, 20.345], [1.445, 3.367, 20.745], [6.85, 6.359, 18.923], [3.218, 7.222, 22.666], [6.719, 11.001, 24.053], [10.219, 9.75, 22.467], [1.362, 0.576, 17.098], [4.894, 7.293, 18.984], [1.413, 0.653, 20.431], [1.466, 3.089, 22.957], [8.469, 3.091, 22.955], [3.216, 10.998, 24.053], [8.472, 4.456, 24.432], [-0.162, 3.987, 14.686], [4.939, 5.83, 20.461], [3.216, 5.75, 24.058], [6.72, 1.972, 22.663], [4.917, 3.306, 20.722], [4.968, 6.898, 24.484], [8.47, 9.704, 24.424], [6.696, 9.999, 20.341], [3.216, 9.75, 22.466], [3.248, 8.653, 18.874], [5.076, 1.139, 15.112], [7.116, 9.808, 16.912], [8.366, 8.655, 20.735], [4.594, 5.093, 16.378], [0.34, 5.638, 10.383], [1.557, 8.62, 20.824], [1.665, 8.118, 14.996], [0.188, 6.642, 14.781], [8.456, 8.507, 17.381], [1.89, 1.451, 14.419], [6.597, 1.646, 12.97], [3.199, 3.387, 18.836], [10.223, 6.228, 18.819], [6.091, 8.644, 11.419], [3.247, 0.958, 18.858], [10.213, 4.15, 16.723], [3.101, 6.119, 18.739], [4.079, 5.492, 13.22], [3.005, 0.95, 15.837], [4.864, 7.502, 13.378], [10.123, 1.323, 14.439], [4.761, 2.187, 19.093], [5.021, 6.837, 16.954]]}, "run_times": ["melt and quench of 2 cells with the learned potential PET-MAD, 64 runs (167 atoms): 2,096 to 5,328 s each on 4 vCPUs (AMD EPYC, Intel Xeon).", "r²SCAN relaxation, 128 runs (167 atoms): 142 to 1,165 s each on 16 vCPUs (AMD EPYC, Intel Xeon).", "HSE06 single point, 4 runs (167 atoms): 651 to 1,505 s each on 16 vCPUs (AMD EPYC, Intel Xeon)."]}